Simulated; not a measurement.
{"formula": "Li(O2)4", "space_group": "R-3m", "property": "a calculation that gave no result", "of": {"calculation": "a sum over the Fermi surface"}, "method": {"name": "a sum over the Fermi surface, for the crystal as relaxed in r²SCAN", "program": "dft"}, "notes": ["The remaining notes are on the crystal's structure and ground state.", "r²SCAN can give a metal moments that are too large, or that the real one lacks, and can choose the wrong order."], "caution": "The crystal's structure or ground state is in some doubt; see the notes after the results.", "structure": {"cell": {"a": 5.764, "c": 11.387}, "sites": [["Li", "3a", 0, 0, 0], ["O", "6c", 0, 0, 0.4472], ["O", "18h", 0.1661, 0.8339, 0.7789]], "relaxed_in": "r²SCAN", "starting_structure": "a calculated one from the Materials Project"}, "ground_state": {"method": "r²SCAN", "program": "dft", "energy_above_hull_meV_per_atom": 56, "magnetic_order": "ferrimagnetic", "kind_of_order_is_decided_in_this_method": false}, "notes_on_the_results": {"notes": ["The sums over the Fermi surface didn't settle. Its pockets are too small for the densest k-meshes that were used.", "The remaining notes are on the crystal's structure and ground state.", "The crystal's relaxation began in space group Cm with 9 atoms in the primitive cell, and ended within 0.03 Å of the higher symmetry of space group R-3m.", "The magnetic order is undecided, since the lowest states are too close to rank with confidence.", "The crystal's O₂ or O₃ groups have unpaired electrons, which r²SCAN spreads into a band. The superoxides of K, Rb and Cs are really insulators (Kováčik et al., 2012, arXiv:1206.1423), and this crystal may well be one too."]}, "run_times": {"this_calculation": ["r²SCAN single point with band energies, 13 runs (9 atoms, 384 k-points, spin-polarised): from 14 s (bands at 179 k-points) to 36 s (bands at 1,547 k-points) on 16 vCPUs, summing to 6.2 min.", "BoltzTraP2, band interpolation and Boltzmann transport, 3 runs (9 atoms, 3 bands): from 3 s (179 irreducible k-points) to 9 s (1,363 irreducible k-points) on 4 vCPUs (AMD EPYC), summing to 15 s.", "BoltzTraP2, band interpolation and Boltzmann transport, 2 runs (9 atoms, 3 bands): 33 s (3,876 irreducible k-points) and 7.8 min (10,833 irreducible k-points) on 32 vCPUs.", "Together these used 6.1 vCPU-hours."]}}